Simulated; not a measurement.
{"formula": "BaLaRu2Ge2", "space_group": "P4mm", "property": "Mössbauer parameters", "of": {"nucleus": "99Ru"}, "method": {"name": "r²SCAN", "program": "dft", "known_error": "In our tests its isomer shifts missed 11 measured ones by 0.06 mm/s on average, of a range of 1.9."}, "notes": ["The parameters are for atoms at rest. Velocities are for the γ ray of 89.4 keV. The coupling is eQVzz, for the excited level's tabulated quadrupole moment Q of +231 mb (Stone, IAEA, INDC(NDS)-0833, 2021).", "The isomer shift is against Ru metal, from the density at the nucleus by a straight line that is fitted to the measured shifts of 11 sites. Four of those are complex ions, which we calculated in salts of our own choice. We haven't compared this nucleus's calculated couplings with measured ones."], "values": {"sites": {"Ru": {"isomer_shift_mm_per_s": -0.41, "quadrupole_coupling_mm_per_s": 0.47, "Vzz_1e21_V_per_m2": 6.01, "asymmetry": 0.3, "Vzz_axis": "along c"}}}, "structure": {"cell": {"a": 4.351, "c": 7.875}, "sites": [["Ba", "1a", 0, 0, 0], ["La", "1b", 0.5, 0.5, 0.4004], ["Ru", "2c", 0.5, 0, 0.6625], ["Ge", "1a", 0, 0, 0.5074], ["Ge", "1b", 0.5, 0.5, 0.8185]], "relaxed_in": "r²SCAN", "starting_structure": "a calculated one from the Open Quantum Materials Database"}, "ground_state": {"method": "r²SCAN", "program": "dft", "energy_above_hull_meV_per_atom": 40, "magnetic_order": "none"}, "notes_on_the_results": {"notes": ["By Löwdin's projections, Ru's d orbitals hold 7.46 electrons, and dxy + dx²−y² − (dxz + dyz)/2 − dz² is −0.23, with z along the axis of Vzz. These counts move charge from anions to cations, so they compare only between sites with like neighbours, and to about 0.03 electron. A positive imbalance makes Vzz more positive, but uneven p orbitals, which aren't counted, often outweigh it."]}, "run_times": {"this_property": ["r²SCAN single point with electric field gradients (6 atoms, 2,700 k-points): 22 s on 16 vCPUs (AMD EPYC).", "r²SCAN single point with electric field gradients (6 atoms, 1,280 k-points): 46 s on 4 vCPUs (AMD EPYC).", "r²SCAN single point (6 atoms, 576 k-points): 36 s on 4 vCPUs (AMD EPYC).", "Together these used 11 vCPU-minutes."]}}